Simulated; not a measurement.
{"material": "amorphous Dy₀.₆Al₀.₄O₁.₅ on monolayer WS₂", "family": "amorphous insulators on monolayer channels", "design": {"channel": "WS2", "host": "Dy", "guest": "Al", "share": 0.4, "nitrogen": 0}, "what": "one cell of amorphous Dy₀.₆Al₀.₄O₁.₅", "formula": "Al17Dy25O63", "method": "Quenched from the melt with the learned potential PET-MAD, which also gave the vibrations, and relaxed with its cell in r²SCAN (our DFT code). The gap with vibrations is from one snapshot, so its difference from the gap at rest is noisy. A gap is at Γ. It passes over one filled level for every 20 anions, and up to as many empty ones that are spread over fewer than ten atoms. The optical permittivity is from r²SCAN in VASP.", "check_against_measurements": {"summary": "This method failed its check, against 20 barriers for holes by photoemission on MoS₂ and WS₂ of one or more layers. A change of insulator was 1.31 eV off (root mean square), where 0.5 was allowed and predicting no change gives 1.28. The values were 1.0 eV off, and the worst, one each of TiO₂ and ZnO, 2.5 eV. Three changes of channel on silica were 0.95 eV off, against 0.57. Six conduction edges by internal photoemission were from 0.4 eV too low to 1.4 eV too high. These figures are from before hydrogen was tethered to the anions in the melt. The channel's gap, which the barrier for electrons subtracts, is unchecked, as are the density, the permittivity and the bonds.", "properties": {}}, "known_limit": "Where our DFT code holds a lanthanide's 4f shell in the core, it uses pslibrary's PAW files with an added f projector. That projector was set by agreement with VASP, so a repeat in VASP isn't wholly independent.", "caveats": ["The learned potential treated Dy as Y. DFT has Dy with its 4f shell in the core, so the edges leave out any 4f levels.", "By our own rule, a cell is partly crystallised if its cations' strongest Bragg peak is over half a perfect crystal's. Glassy ones have 0.15 to 0.4 of it, and some lie between.", "The hybrid's gaps of these glasses can miss those of real films by about 2 eV either way. Silica's is 9.9 eV against a measured 8.9 (Afanas'ev and Stesmans, 2000)."], "quench_ps": 13.8, "partly_crystallised": false, "density_g_cm3": 6.583, "optical_permittivity_zz": 3.437, "gap_ev": {"r2scan": 4.403, "hse06": 5.396, "dielectric_dependent_pbe0": 6.511, "dielectric_dependent_pbe0_with_vibrations": 6.325}, "cations": {"Al": {"anions_around": 4.176, "median_bond_angstrom": 1.772}, "Dy": {"anions_around": 6.56, "median_bond_angstrom": 2.301}}, "largest_force_left_ev_angstrom": 0.038, "structure_from_learned_potential": {"lattice_angstrom": [[11.202, 0.0, 0.0], [0.0, 11.202, 0.0], [0.0, 0.0, 11.202]], "sites_fractional": [["O", 0.0479, 0.2384, 0.1184], ["Dy", 0.1655, 0.6454, 0.4666], ["O", 0.2928, 0.9944, 0.2925], ["O", 0.4824, 0.4576, 0.96], ["O", 0.7497, 0.7156, 0.5339], ["O", 0.2545, 0.5976, 0.9626], ["Al", 0.3116, 0.0592, 0.7453], ["Al", 0.3894, 0.5565, 0.8921], ["Dy", 0.7561, 0.5122, 0.1092], ["Al", 0.9355, 0.1787, 0.6515], ["Al", 0.1781, 0.885, 0.3147], ["Al", 0.2755, 0.3849, 0.4265], ["Dy", 0.9562, 0.7466, 0.1669], ["O", 0.7882, 0.2275, 0.6725], ["O", 0.564, 0.3283, 0.6614], ["O", 0.7068, 0.9604, 0.5565], ["Al", 0.4631, 0.8329, 0.7603], ["O", 0.4842, 0.0895, 0.3948], ["O", 0.9404, 0.9248, 0.0751], ["Dy", 0.9478, 0.24, 0.9432], ["O", 0.6203, 0.3342, 0.0923], ["O", 0.4299, 0.3564, 0.381], ["Dy", 0.3898, 0.1514, 0.2327], ["Al", 0.4786, 0.4109, 0.1066], ["O", 0.0567, 0.2678, 0.6218], ["O", 0.1554, 0.8125, 0.8879], ["O", 0.883, 0.659, 0.0039], ["O", 0.8205, 0.9089, 0.8672], ["O", 0.5761, 0.0941, 0.1654], ["Dy", 0.195, 0.3797, 0.7018], ["Dy", 0.6723, 0.052, 0.363], ["Al", 0.761, 0.3285, 0.3417], ["O", 0.7592, 0.4721, 0.5647], ["Dy", 0.0178, 0.9441, 0.8501], ["O", 0.8483, 0.6366, 0.7517], ["O", 0.826, 0.9556, 0.3055], ["O", 0.0746, 0.5645, 0.1415], ["O", 0.1522, 0.8124, 0.1697], ["Al", 0.1586, 0.8695, 0.6353], ["O", 0.7977, 0.1157, 0.0327], ["Dy", 0.4987, 0.3016, 0.838], ["O", 0.2431, 0.7384, 0.6536], ["Dy", 0.7207, 0.0369, 0.7487], ["Dy", 0.1445, 0.1301, 0.4903], ["O", 0.101, 0.5928, 0.7747], ["Dy", 0.9256, 0.9001, 0.4606], ["O", 0.9564, 0.0751, 0.5365], ["Al", 0.8009, 0.9555, 0.0162], ["O", 0.7859, 0.6627, 0.2395], ["O", 0.4221, 0.8195, 0.0901], ["Al", 0.7057, 0.3301, 0.5946], ["O", 0.578, 0.8557, 0.3738], ["O", 0.8999, 0.4045, 0.3347], ["Dy", 0.7207, 0.7227, 0.8889], ["O", 0.3544, 0.3156, 0.1165], ["O", 0.9967, 0.5865, 0.5484], ["O", 0.2832, 0.7559, 0.349], ["O", 0.5985, 0.8761, 0.8216], ["O", 0.3537, 0.0779, 0.0527], ["O", 0.1197, 0.0619, 0.9652], ["Al", 0.521, 0.4846, 0.3465], ["O", 0.2829, 0.2723, 0.5528], ["O", 0.3664, 0.4633, 0.7671], ["O", 0.2136, 0.5039, 0.3262], ["O", 0.5934, 0.1306, 0.8679], ["O", 0.1794, 0.9061, 0.4868], ["Dy", 0.0276, 0.5329, 0.9536], ["Dy", 0.4634, 0.2187, 0.5327], ["Dy", 0.265, 0.638, 0.1792], ["Dy", 0.2269, 0.2206, 0.9915], ["O", 0.0099, 0.8187, 0.6616], ["O", 0.1656, 0.0081, 0.708], ["Al", 0.6335, 0.8212, 0.5199], ["Dy", 0.2496, 0.912, 0.0318], ["O", 0.9249, 0.1082, 0.7927], ["Al", 0.9868, 0.6594, 0.6844], ["O", 0.494, 0.8061, 0.6038], ["Al", 0.6855, 0.1944, 0.1178], ["O", 0.78, 0.2035, 0.2474], ["O", 0.383, 0.0484, 0.6057], ["O", 0.8788, 0.4071, 0.9972], ["Al", 0.2228, 0.6929, 0.817], ["Dy", 0.3955, 0.9157, 0.4463], ["O", 0.3941, 0.697, 0.8146], ["Dy", 0.4372, 0.5945, 0.6246], ["O", 0.374, 0.9441, 0.8348], ["O", 0.1062, 0.3478, 0.8873], ["O", 0.0603, 0.9967, 0.3282], ["O", 0.521, 0.59, 0.4566], ["O", 0.6327, 0.6318, 0.0341], ["O", 0.0016, 0.7375, 0.3653], ["Dy", 0.5843, 0.7501, 0.1824], ["O", 0.6701, 0.4493, 0.3032], ["O", 0.6766, 0.8781, 0.0635], ["O", 0.6089, 0.6156, 0.7358], ["Dy", 0.8486, 0.5863, 0.4105], ["Dy", 0.519, 0.9847, 0.9884], ["Al", 0.7343, 0.6014, 0.6485], ["O", 0.3236, 0.206, 0.8094], ["O", 0.2686, 0.4986, 0.5473], ["O", 0.4622, 0.5377, 0.2047], ["Dy", 0.9491, 0.0773, 0.2016], ["O", 0.6825, 0.2524, 0.457], ["O", 0.1861, 0.2675, 0.3487], ["Dy", 0.0703, 0.3889, 0.2428]]}, "structure_after_r2scan": {"lattice_angstrom": [[11.281, -0.066, 0.25], [-0.066, 10.847, -0.067], [0.25, -0.067, 11.404]], "sites_fractional": [["O", 0.0587, 0.2365, 0.1204], ["Dy", 0.1672, 0.6517, 0.4664], ["O", 0.2828, 0.0176, 0.3265], ["O", 0.4752, 0.4617, 0.9571], ["O", 0.7529, 0.7169, 0.5348], ["O", 0.2471, 0.5976, 0.9554], ["Al", 0.3117, 0.0577, 0.7457], ["Al", 0.383, 0.5562, 0.8871], ["Dy", 0.7642, 0.5117, 0.1138], ["Al", 0.9345, 0.1819, 0.6561], ["Al", 0.176, 0.8949, 0.3177], ["Al", 0.274, 0.3872, 0.4257], ["Dy", 0.956, 0.7515, 0.1695], ["O", 0.7849, 0.2242, 0.673], ["O", 0.5628, 0.3275, 0.6552], ["O", 0.7049, 0.9613, 0.5508], ["Al", 0.4659, 0.8346, 0.7592], ["O", 0.4878, 0.0878, 0.3916], ["O", 0.9381, 0.9288, 0.0692], ["Dy", 0.9603, 0.2349, 0.9491], ["O", 0.6231, 0.341, 0.0884], ["O", 0.428, 0.3535, 0.3761], ["Dy", 0.3911, 0.159, 0.2376], ["Al", 0.4837, 0.42, 0.1021], ["O", 0.0534, 0.2755, 0.6214], ["O", 0.1467, 0.8063, 0.8852], ["O", 0.8856, 0.6615, 0.006], ["O", 0.8179, 0.906, 0.8685], ["O", 0.5703, 0.0958, 0.1599], ["Dy", 0.1943, 0.3778, 0.7025], ["Dy", 0.6736, 0.0466, 0.364], ["Al", 0.7619, 0.3259, 0.3417], ["O", 0.7618, 0.4691, 0.5595], ["Dy", 0.014, 0.9424, 0.849], ["O", 0.8438, 0.6282, 0.751], ["O", 0.8296, 0.9458, 0.3047], ["O", 0.0789, 0.573, 0.1437], ["O", 0.1546, 0.8275, 0.1723], ["Al", 0.1512, 0.8696, 0.635], ["O", 0.7963, 0.1183, 0.0311], ["Dy", 0.5008, 0.3039, 0.8321], ["O", 0.2424, 0.7411, 0.6499], ["Dy", 0.7221, 0.0338, 0.7497], ["Dy", 0.1406, 0.1293, 0.4838], ["O", 0.1, 0.5832, 0.7693], ["Dy", 0.9209, 0.8975, 0.4618], ["O", 0.9566, 0.0698, 0.5468], ["Al", 0.7984, 0.9549, 0.0157], ["O", 0.791, 0.6622, 0.2436], ["O", 0.4149, 0.8077, 0.0915], ["Al", 0.7068, 0.3236, 0.5917], ["O", 0.5774, 0.8514, 0.3746], ["O", 0.9018, 0.4003, 0.3322], ["Dy", 0.7194, 0.717, 0.8904], ["O", 0.3573, 0.323, 0.1209], ["O", 0.9973, 0.589, 0.5472], ["O", 0.2861, 0.7664, 0.3427], ["O", 0.5977, 0.872, 0.8237], ["O", 0.3483, 0.0744, 0.0627], ["O", 0.125, 0.0629, 0.9571], ["Al", 0.523, 0.4847, 0.344], ["O", 0.2804, 0.2669, 0.5484], ["O", 0.3669, 0.4597, 0.7637], ["O", 0.2179, 0.5114, 0.3263], ["O", 0.5927, 0.1304, 0.8672], ["O", 0.1591, 0.8947, 0.4866], ["Dy", 0.0372, 0.5373, 0.9585], ["Dy", 0.4613, 0.2177, 0.5307], ["Dy", 0.2689, 0.6492, 0.1795], ["Dy", 0.2339, 0.2253, 0.9955], ["O", 0.0065, 0.8159, 0.6747], ["O", 0.1673, 0.0101, 0.7075], ["Al", 0.6321, 0.8165, 0.5162], ["Dy", 0.2451, 0.9085, 0.0182], ["O", 0.9238, 0.1126, 0.7954], ["Al", 0.9852, 0.651, 0.687], ["O", 0.4954, 0.8043, 0.6051], ["Al", 0.6845, 0.1972, 0.1171], ["O", 0.776, 0.1999, 0.2435], ["O", 0.3907, 0.043, 0.6096], ["O", 0.8922, 0.4048, 0.0083], ["Al", 0.22, 0.6906, 0.807], ["Dy", 0.3959, 0.9146, 0.4485], ["O", 0.3883, 0.698, 0.8077], ["Dy", 0.4385, 0.5918, 0.623], ["O", 0.3734, 0.9452, 0.8373], ["O", 0.1145, 0.3475, 0.89], ["O", 0.054, 0.0042, 0.3309], ["O", 0.5242, 0.5915, 0.4552], ["O", 0.6373, 0.6234, 0.0388], ["O", 0.0032, 0.7335, 0.3622], ["Dy", 0.5775, 0.7455, 0.1822], ["O", 0.6704, 0.4439, 0.3016], ["O", 0.6711, 0.8764, 0.0619], ["O", 0.6065, 0.6109, 0.7343], ["Dy", 0.8564, 0.5871, 0.41], ["Dy", 0.5172, 0.9855, 0.9909], ["Al", 0.7345, 0.5995, 0.6475], ["O", 0.3278, 0.2065, 0.8107], ["O", 0.2694, 0.5012, 0.5457], ["O", 0.4696, 0.5456, 0.2079], ["Dy", 0.9474, 0.0771, 0.2021], ["O", 0.6873, 0.2443, 0.4568], ["O", 0.1803, 0.2746, 0.352], ["Dy", 0.0756, 0.3931, 0.2426]]}, "run_times": ["r²SCAN and HSE06 on the channel in our DFT code, 2 runs (3 to 12 atoms): 22 to 28 s each on 16 vCPUs (AMD EPYC, Intel Xeon).", "melt, quench and vibrations of the glass with PET-MAD, 6 runs (105 atoms): 849 to 992 s each on 4 vCPUs (Intel Xeon).", "r²SCAN relaxation of the glass in our DFT code, 6 runs (105 atoms): 105 to 225 s each on 16 vCPUs (AMD EPYC).", "levels of the glass in our DFT code, once with HSE06 and twice with dielectric-dependent PBE0, 6 runs (105 atoms): 198 to 584 s each on 16 vCPUs (AMD EPYC, Intel Xeon).", "melt and quench of the film with PET-MAD, 16 runs (132 atoms): 910 to 2,129 s each on 4 vCPUs (AMD EPYC, Intel Xeon).", "relaxation of the sheet on the film with PET-MAD and D3, 16 runs (168 atoms): 279 to 630 s each on 4 vCPUs (AMD EPYC, Intel Xeon).", "r²SCAN+rVV10 relaxation of the stack in our DFT code, 16 runs (168 atoms): 64 to 217 s each on 16 vCPUs (AMD EPYC, Intel Xeon)."]}